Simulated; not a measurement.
{"formula": "CaTbInBr6", "space_group": "P-31c", "property": "effective masses", "method": {"name": "r²SCAN+rVV10 without spin–orbit coupling or phonons, as the bare bands' conductivity masses, averaged over each edge's carriers at 300 K", "program": "Our DFT code and BoltzTraP2 26.3.1", "known_error": "We have no test with 4f electrons in the core, and in our tests against HSE06 with spin–orbit coupling, r²SCAN's mean masses were 8% off for the electrons of 12 semiconductors and 13% off for the holes of nine, which were mostly too light."}, "notes": ["A carrier's mass is the harmonic mean over directions.", "The distance to the next band is the least at one k-point, among the states within 0.1 eV of the edge.", "Spin–orbit coupling on its heavy atoms can change the masses markedly.", "Real 4f levels, which are left out, can lie within the gap, and then take the place of a band edge.", "The remaining notes are on the crystal's structure and ground state.", "Tb is calculated as trivalent, with its 4f electrons held in the core, so their moment and levels are left out. Its PAW file is pslibrary's, regenerated with an added f projector that was set by agreement with VASP.", "The gap in r²SCAN+rVV10 is usually too narrow, but the 4f levels that are left out, above all Pr's and Tb's, can really lie inside a wide gap, and make the real one narrower still."], "structure": {"cell": {"a": 7.363, "c": 13.575}, "sites": [["Ca", "2c", "1/3", "2/3", 0.25], ["Tb", "2d", "2/3", "1/3", 0.25], ["In", "2b", 0, 0, 0], ["Br", "12i", 0.0077, 0.3739, 0.63]], "relaxed_in": "r²SCAN+rVV10", "starting_structure": "a calculated one from the Alexandria database"}, "values": {"electron_mass_mₑ": 1.2, "electron_masses_by_direction_mₑ": {"in the ab plane": 1.4, "along c": 0.94}, "electron_density_of_states_mass_mₑ": 2.6, "effective_density_of_conduction_states_at_300_K_per_cm3": 1e+20, "conduction_bottom_at": "M", "distance_to_the_next_conduction_band_eV": 0.0, "hole_mass_mₑ": 0.79, "hole_masses_by_direction_mₑ": {"in the ab plane": 0.83, "along c": 0.72}, "hole_density_of_states_mass_mₑ": 0.75, "effective_density_of_valence_states_at_300_K_per_cm3": 1.6e+19, "valence_top_at": "Γ", "distance_to_the_next_valence_band_eV": 0.42}, "ground_state": {"method": "r²SCAN+rVV10", "program": "our DFT code", "energy_above_hull_meV_per_atom": 23, "magnetic_order_without_4f_moments": "none"}, "run_times": {"this_property": ["Our DFT code, r²SCAN+rVV10 single point with band energies, 6 runs (18 atoms, 18 k-points): from 10 s (bands at 17 k-points) to 64 s (bands at 320 k-points) on 16 vCPUs (Intel Xeon), summing to 3.6 min.", "BoltzTraP2, band interpolation and Boltzmann transport (18 atoms, 8 bands, 438 irreducible k-points): 7 s on 4 vCPUs (AMD EPYC).", "Together these used 59 vCPU-minutes."]}}